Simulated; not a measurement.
{"formula": "SrMg3SiN4", "space_group": "I4_1/a", "property": "relaxed structure and ground state", "method": {"name": "r²SCANh", "program": "dft", "in_general": "The crystal is relaxed with density functional theory in a plane-wave PAW code, using r²SCANh, a hybrid of r²SCAN with a tenth of exact exchange, with spin. DFT starts from a learned potential's guess (PET-MAD or PET-OMat) where that lies near the starting structure, and from the starting structure too where the guess goes far. A few collinear magnetic orders are tried wherever a moment survives, and the relaxation keeps the starting symmetry unless such an order lowers it. All this is at 0 K, for perfectly ordered crystals, without zero-point energy, spin–orbit coupling, a Hubbard U or long-range dispersion forces. Here r²SCAN relaxes each crystal first and searches its magnetic orders. r²SCANh then relaxes it again on a coarser k-mesh, and its energy is corrected to the usual mesh by the change that r²SCAN shows between the two. That leaves an error of about 2 meV per atom in an insulator, and up to 20 in a metal. Where both functionals give a crystal no moments and a gap of over 0.15 eV, and r²SCAN shows that the coarser mesh displaces its structure, that is corrected in the same way."}, "structure": {"origin_choice": 2, "cell": {"a": 11.494, "c": 13.513}, "sites": [["Sr", "16f", 0.2393, 0.0109, 0.3242], ["Mg", "16f", 0.0034, 0.3901, 0.8204], ["Mg", "16f", 0.0214, 0.4104, 0.5603], ["Mg", "16f", 0.0264, 0.4046, 0.0622], ["Si", "16f", 0.0357, 0.427, 0.3065], ["N", "16f", 0.0438, 0.0959, 0.4171], ["N", "16f", 0.0531, 0.0769, 0.2001], ["N", "16f", 0.0802, 0.0749, 0.6856], ["N", "16f", 0.0934, 0.0862, 0.9484]], "relaxed_in": "r²SCANh", "starting_structure": "a measured one from the Crystallography Open Database", "before_relaxation": {"space_group": "I4_1/a", "origin_choice": 2, "cell": {"a": 11.495, "c": 13.512}, "sites": [["Sr", "16f", 0.2409, 0.0068, 0.3196], ["Mg", "16f", 0.0063, 0.3931, 0.8193], ["Mg", "16f", 0.0213, 0.4104, 0.5607], ["Mg", "16f", 0.0249, 0.4056, 0.0623], ["Si", "16f", 0.0331, 0.4247, 0.3075], ["N", "16f", 0.0473, 0.0947, 0.4196], ["N", "16f", 0.0554, 0.0783, 0.1985], ["N", "16f", 0.0786, 0.0765, 0.6862], ["N", "16f", 0.0904, 0.0852, 0.9469]]}}, "values": {"volume_Å3_per_atom": 12.4, "density_g_per_cm3": 3.64, "formation_energy_eV_per_atom": -1.188, "band_gap_eV": 3.87, "least_direct_gap_eV": 4.22, "magnetic_order": "none"}, "measured": ["Measured at an unlisted temperature: a = 11.495 Å and c = 13.512 Å (Schmiechen et al., Chemistry of Materials, 2014; COD 4001936). The relaxed volume is the same. In the measured cell, the relaxed fractional coordinates put every atom within 0.08 Å of its measured place."], "notes_on_the_results": {"notes": ["Relaxed SrMg₃SiN₄: space group I4_1/a, 72 atoms in the primitive cell, 12.40 Å³ per atom, 3.64 g/cm³", "Neighbours: Sr has 8 N (7 at 2.63 to 2.96 and 1 at 3.42 Å), 7 Mg at 3.17 to 3.37 Å, 3 Si (1 at 3.20, 1 at 3.21 and 1 at 3.25 Å) and 2 Sr at 3.39 Å [3 more N at 3.70 to 3.81 Å]. Mg1 has 5 N (4 at 2.06 to 2.24 and 1 at 2.79 Å) and 1 Si at 2.75 Å. Mg2 has 4 N at 1.99 to 2.17 Å [MgN₄, with angles of 83 to 124°]. Mg3 has 4 N at 2.06 to 2.23 Å [MgN₄, with angles of 96 to 121°]. Si has 4 N (2 at 1.76, 1 at 1.77 and 1 at 1.78 Å) [SiN₄ tetrahedron, angles 104 to 116°]. N1 has 1 Si at 1.77 Å, 4 Mg (3 at 2.06 to 2.17 and 1 at 2.79 Å) and 2 Sr at 2.75 and 3.42 Å. N2, N3 and N4 have 1 Si at 1.76 to 1.78 Å, 3 Mg at 1.99 to 2.24 Å and 2 Sr at 2.63 to 2.96 Å. The shortest Mg–Mg distance is 2.67 Å and Mg–Si 2.68 Å.", "Formation energy: −1.188 eV per atom, from fcc Sr (space group Fm-3m, ferromagnetic in the lowest state that our search found in r²SCANh, unlike the real metal; the moments lower it by about 15 meV per atom), hcp Mg (space group P6_3/mmc), Si (space group Fd-3m) and N₂ molecules.", "Magnetism: no moments.", "r²SCAN had relaxed the crystal to 12.48 Å³ per atom.", "Band gap (r²SCANh): 3.87 eV, indirect, from a point near k = (0, 0, 0.83) to Γ. The least direct gap is 4.22 eV, at a point near k = (0, 0, 0.17). On this structure r²SCAN's gap is 3.21 eV, and its least direct gap is 3.55 eV. Here k is in the reciprocal axes of the conventional cell."]}, "run_times": {"this_calculation": ["The learned potential PET-MAD, first guess at the structure, which DFT may not use (72 atoms): 14 s on 4 vCPUs (AMD EPYC).", "r²SCAN single point, 3 runs (72 atoms): from 22 s (4 k-points) to 71 s (4×4×4 k-mesh) on 4 vCPUs (Intel Xeon 6975P-C), summing to 2.6 min.", "r²SCAN single point (72 atoms, 4×4×4 k-mesh): 27 s on 16 vCPUs (AMD EPYC).", "r²SCAN relaxation (72 atoms, 16 k-points, 5 steps): 4 s on one H100 GPU.", "r²SCANh relaxation (72 atoms, 4 k-points, 5 steps): 1.7 min on 16 vCPUs (AMD EPYC).", "r²SCAN single point with band energies (72 atoms, 16 k-points, bands at 14 k-points): 3 s on one H100 GPU.", "r²SCAN single point with band energies, 2 runs (72 atoms, 16 k-points): 39 s (bands at 6 k-points) and 83 s (bands at 15 k-points) on 4 vCPUs (Intel Xeon).", "r²SCANh single point with band energies (72 atoms, 2×2×2 k-mesh, bands at 2 k-points): 52 s on 32 vCPUs (Intel Xeon).", "Together these used 82 vCPU-minutes and 7 s of an H100."]}}